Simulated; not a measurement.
{"material": "amorphous Si₇₃C₂₇ at 2.223 g/cm³", "family": "covalent amorphous films", "design": {"base": "Si", "second": "C", "second_percent": 27, "third": null, "third_percent": 0, "fourth": null, "fourth_percent": 0, "packing": 91}, "nominal_atomic_percent": {"C": 27.0, "Si": 73.0}, "method": "One cell of this glass, which learned potentials quenched from the melt and DFT then relaxed. One cell's values scatter about the glass's. Springs hindered gas molecules from forming while it was hot, and where there is Si they also hinder any O from bonding to C or H. The density is an input. So fast a quench leaves far more dangling bonds than a real film has, and the composition may really crystallise or unmix. VASP then calculated the cells in r²SCAN+rVV10 at one k-point, without spin. A cell counts as relaxed if no force is over 0.15 eV/Å. A learned potential proposes how the ions follow a strain or a field, and directions in which it slides are pinned. That can leave one cell's modulus a fifth too high. The moduli are Voigt's averages, an upper bound. Neighbours are counted within 0.4 Å of the sum of their covalent radii but not across four-membered rings, and their means are over the atoms other than hydrogen. The mean bond length averages each kind of bond's median, and leaves out bonds to hydrogen. The formation energy is from the elements' crystals and molecules, whose runs had their own cutoff and k-meshes, with no correction. The electrons' responses are plain r²SCAN's. The spectrum is of independent electrons on a finer mesh, with the empty bands raised by HSE06's shift. The index is at 633 nm, from ε∞ in a finite field, with that spectrum's dispersion. A defect's absorption can pull a cell's index below √ε∞.", "check_against_measurements": {"summary": "Against measurements on deposited films, at their measured densities, this method's mean error, and its root-mean-square error in a change, were: Young's modulus 15% high and 31% (9 cases, and 4 with no value); index 31% high and 76% (10 cases, and 7 with no value); dielectric constant κ 4% low and 23% (13 cases, and 1 with no value). Over amorphous materials of all sorts, they were 1% high and 2% for 50 bond lengths, and 1% high and 13% for 53 coordination numbers. The index did no better than predicting no change. No formation energy or thermal conductivity was compared.", "properties": {"Young's modulus": {"bar": "missed, with an error in a change of 31%, against a bar of 22% and 143% for predicting no change", "least_change_taken_as_resolved": "37%"}, "dielectric constant κ": {"bar": "missed, with an error in a change of 23%, against a bar of 15% and 40% for predicting no change", "least_change_taken_as_resolved": "27%"}, "mean bond length": {"bar": "missed, with an error in a change of 2.7% among films, against a bar of 2% and 22% for predicting no change", "least_change_taken_as_resolved": "4%"}, "mean coordination number": {"bar": "missed, with an error in a change of 13% (15% among films), against a bar of 10% and 69% for predicting no change", "least_change_taken_as_resolved": "17%"}}, "failed": {"refractive index": "an error in a change of 76%, against a bar of 3.5% and 18% for predicting no change"}}, "atoms_in_the_cell": {"C": 27, "Si": 73}, "density_g_per_cm3": 2.223, "youngs_modulus_gpa": 127.307, "mean_coordination": 3.88, "mean_bond_length_angstrom": 2.157, "formation_energy_ev_per_atom": 0.301, "pressure_gpa": -6.99, "bulk_modulus_gpa": 62.994, "shear_modulus_gpa": 54.724, "hse06_gap_between_levels_at_gamma_ev": 0.233, "failures": ["It gave no response to a field. Its gap in r²SCAN is under 0.25 eV, which is too narrow for a finite field."], "structure_from_the_learned_potential": {"cubic_cell_side_angstrom": 12.105, "positions_angstrom": {"C": [[9.206, 9.732, 2.302], [6.259, 10.427, 1.943], [7.545, 7.786, 6.712], [7.606, 11.169, 4.671], [3.353, 3.828, 3.253], [7.945, 5.463, 4.769], [0.102, 9.026, 2.848], [9.843, 7.909, 4.738], [0.524, 8.774, 5.845], [11.368, 11.443, 1.379], [10.758, 8.214, 0.113], [4.496, 9.765, 4.381], [9.054, 6.599, 2.163], [8.459, 2.368, 4.975], [1.812, 11.276, 3.854], [9.28, 3.877, 2.376], [11.488, 2.605, 3.723], [5.561, 3.605, 5.115], [8.351, 11.584, 12.079], [10.932, 10.871, 4.519], [7.748, 8.436, 11.992], [6.978, 8.169, 3.7], [6.053, 5.446, 2.363], [10.298, 1.749, 0.149], [4.762, 6.519, 4.88], [8.848, 6.095, 11.037], [9.022, 0.733, 2.836]], "Si": [[11.217, 1.551, 6.956], [4.58, 9.63, 11.261], [2.226, 1.033, 3.616], [7.903, 5.217, 2.818], [11.877, 2.208, 9.157], [9.593, 3.472, 0.544], [4.089, 2.066, 2.637], [11.606, 11.437, 6.228], [9.683, 2.409, 3.52], [4.691, 10.974, 1.178], [0.087, 3.125, 5.323], [4.002, 7.933, 3.746], [3.587, 2.273, 10.662], [1.369, 1.253, 10.619], [7.38, 3.825, 5.583], [7.52, 10.595, 8.688], [11.381, 4.538, 8.744], [5.117, 0.307, 6.556], [6.819, 8.328, 8.302], [9.098, 7.243, 0.438], [9.996, 1.462, 10.39], [10.949, 9.502, 1.473], [11.347, 8.99, 4.497], [7.89, 2.559, 10.136], [4.83, 2.153, 8.184], [2.138, 4.062, 1.817], [7.791, 10.068, 0.97], [11.599, 5.256, 6.353], [4.897, 4.855, 3.803], [4.143, 3.776, 6.455], [8.303, 7.782, 10.223], [0.583, 6.27, 9.563], [1.423, 7.632, 3.215], [3.496, 4.486, 11.881], [9.268, 11.116, 3.681], [3.43, 10.687, 3.16], [11.461, 9.269, 7.278], [6.34, 9.966, 3.735], [10.473, 5.163, 10.943], [0.583, 5.84, 1.926], [9.612, 0.309, 1.136], [7.184, 2.826, 7.906], [5.408, 1.769, 4.53], [8.768, 1.534, 6.648], [5.722, 11.317, 9.981], [7.427, 11.666, 6.514], [2.902, 8.538, 9.859], [7.536, 0.918, 4.009], [10.455, 5.381, 2.755], [9.262, 8.234, 6.461], [6.77, 7.001, 5.178], [1.224, 6.988, 5.613], [7.789, 4.539, 11.466], [6.903, 0.675, 11.449], [5.972, 7.8, 0.097], [10.436, 9.035, 10.525], [12.053, 0.996, 0.536], [3.636, 6.329, 6.399], [12.042, 6.786, 11.989], [1.594, 10.465, 5.679], [3.954, 10.202, 6.192], [0.125, 10.943, 3.083], [0.622, 2.235, 2.417], [8.764, 8.137, 3.21], [5.82, 7.411, 2.377], [4.312, 8.275, 7.854], [9.827, 5.99, 4.95], [5.732, 5.322, 0.441], [0.348, 8.621, 9.301], [4.81, 1.199, 0.432], [9.248, 11.197, 10.414], [2.351, 6.488, 10.998], [2.479, 3.06, 4.882]]}}, "structure_relaxed_by_dft": {"cubic_cell_side_angstrom": 12.105, "positions_angstrom": {"C": [[9.212, 9.722, 2.295], [6.256, 10.391, 1.955], [7.566, 7.788, 6.714], [7.608, 11.136, 4.678], [3.345, 3.828, 3.259], [7.953, 5.463, 4.771], [0.128, 9.017, 2.829], [9.863, 7.893, 4.718], [0.551, 8.773, 5.832], [11.374, 11.427, 1.373], [10.752, 8.196, 0.108], [4.506, 9.757, 4.391], [9.057, 6.579, 2.159], [8.446, 2.35, 4.973], [1.83, 11.277, 3.849], [9.26, 3.859, 2.387], [11.494, 2.595, 3.721], [5.566, 3.6, 5.128], [8.337, 11.568, 12.083], [10.943, 10.853, 4.519], [7.744, 8.422, 11.998], [6.986, 8.16, 3.698], [6.052, 5.442, 2.351], [10.293, 1.749, 0.162], [4.783, 6.52, 4.881], [8.847, 6.08, 11.019], [9.028, 0.708, 2.846]], "Si": [[11.201, 1.538, 6.93], [4.57, 9.639, 11.236], [2.242, 1.042, 3.654], [7.893, 5.208, 2.818], [11.804, 2.233, 9.142], [9.583, 3.47, 0.553], [4.098, 2.056, 2.648], [11.598, 11.426, 6.236], [9.671, 2.386, 3.52], [4.695, 10.935, 1.157], [0.077, 3.142, 5.334], [4.019, 7.932, 3.733], [3.679, 2.316, 10.65], [1.335, 1.698, 10.748], [7.391, 3.831, 5.583], [7.433, 10.626, 8.743], [11.376, 4.56, 8.707], [5.169, 0.3, 6.548], [6.831, 8.349, 8.32], [9.091, 7.218, 0.437], [9.956, 1.46, 10.394], [10.944, 9.486, 1.463], [11.365, 8.971, 4.479], [7.856, 2.546, 10.156], [4.886, 2.137, 8.148], [2.134, 4.078, 1.815], [7.79, 10.046, 0.973], [11.589, 5.266, 6.351], [4.908, 4.846, 3.806], [4.15, 3.781, 6.476], [8.284, 7.763, 10.218], [0.577, 6.259, 9.584], [1.436, 7.612, 3.2], [3.489, 4.518, 11.904], [9.27, 11.091, 3.682], [3.452, 10.689, 3.161], [11.467, 9.257, 7.262], [6.356, 9.95, 3.746], [10.475, 5.157, 10.896], [0.562, 5.829, 1.921], [9.595, 0.294, 1.135], [7.222, 2.841, 7.918], [5.418, 1.752, 4.534], [8.762, 1.503, 6.655], [5.569, 11.432, 9.93], [7.476, 11.618, 6.54], [2.905, 8.54, 9.863], [7.532, 0.891, 4.008], [10.45, 5.358, 2.761], [9.257, 8.28, 6.424], [6.785, 6.997, 5.171], [1.242, 6.98, 5.606], [7.789, 4.515, 11.469], [6.877, 0.646, 11.438], [5.957, 7.791, 0.064], [10.402, 9.036, 10.514], [12.037, 1.001, 0.569], [3.643, 6.347, 6.402], [12.063, 6.798, 11.966], [1.604, 10.472, 5.69], [3.974, 10.216, 6.207], [0.135, 10.927, 3.078], [0.631, 2.262, 2.409], [8.766, 8.129, 3.197], [5.83, 7.436, 2.357], [4.321, 8.291, 7.848], [9.828, 5.978, 4.943], [5.746, 5.329, 0.42], [0.326, 8.621, 9.308], [4.822, 1.174, 0.457], [9.218, 11.188, 10.394], [2.348, 6.502, 11.024], [2.473, 3.067, 4.911]]}}, "run_times": ["melt and quenches on learned NEPs in LAMMPS, and an anneal on PET-MAD-S 1.6, 6 runs (100 atoms): 2,265 to 2,629 s each on 4 vCPUs (Intel Xeon).", "r²SCAN+rVV10 relaxation in VASP, 6 runs (100 atoms): 447 to 1,144 s each on 16 vCPUs (AMD EPYC).", "r²SCAN response to a field in VASP, 2 runs (100 atoms): 1,605 to 3,091 s each on 16 vCPUs (AMD EPYC, Intel Xeon).", "r²SCAN+rVV10 force constants in VASP, 2 runs (100 atoms): 826 to 873 s each on 16 vCPUs (AMD EPYC).", "r²SCAN+rVV10 elastic constants in VASP, 6 runs (100 atoms): 1,122 to 1,852 s each on 16 vCPUs (AMD EPYC, Intel Xeon).", "HSE06 levels in VASP, 4 runs (100 atoms): 111 to 204 s each on 16 vCPUs (AMD EPYC, Intel Xeon).", "r²SCAN optical spectrum in VASP, 4 runs (100 atoms): 451 to 651 s each on 16 vCPUs (AMD EPYC, Intel Xeon).", "r²SCAN response to a field in VASP, with no result, 2 runs: 90 to 245 s each on 16 vCPUs (AMD EPYC)."]}